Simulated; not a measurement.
{"formula": "NaAgHgCl4", "space_group": "Imma", "property": "effective masses", "method": {"name": "r²SCAN+rVV10 without spin–orbit coupling or phonons, as the bare bands' conductivity masses, averaged over each edge's carriers at 300 K", "program": "The DFT code and BoltzTraP2 26.3.1"}, "notes": ["A carrier's mass is the harmonic mean over directions.", "The distance to the next band is the least at one k-point, among the states within 0.1 eV of the edge.", "Spin–orbit coupling on its heavy atoms can change the masses markedly.", "Coordinates of k are in the reciprocal axes of the conventional cell.", "The remaining notes are on the crystal's structure and ground state.", "r²SCAN+rVV10 puts Cu's and Ag's filled d levels too high, so such a compound's gap is typically 1 to 2 eV too narrow, and can close."], "caution": "Some of these results are doubtful; see the notes after them.", "values": {"electron_mass_mₑ": 0.35, "electron_masses_by_direction_mₑ": {"along b": 0.29, "along c": 0.39, "along a": 0.41}, "electron_density_of_states_mass_mₑ": 0.35, "effective_density_of_conduction_states_at_300_K_per_cm3": 5.2e+18, "conduction_bottom_at": "Γ", "distance_to_the_next_conduction_band_eV": 0.61, "hole_mass_mₑ": 3.4, "hole_masses_by_direction_mₑ": {"along c": 2.9, "along a": 2.9, "along b": 5.7}, "hole_density_of_states_mass_mₑ": 9.1, "effective_density_of_valence_states_at_300_K_per_cm3": 6.9e+20, "valence_top_at": "near k = (0, 0, 0.24)", "distance_to_the_next_valence_band_eV": 0.0}, "structure": {"cell": {"a": 8.427, "b": 8.418, "c": 9.16}, "sites": [["Na", "4a", 0, 0, 0], ["Ag", "4c", 0.25, 0.25, 0.25], ["Hg", "4e", 0, 0.25, 0.6532], ["Cl", "8h", 0, 0.0381, 0.2961], ["Cl", "8i", 0.2094, 0.25, -0.035]], "relaxed_in": "r²SCAN+rVV10", "starting_structure": "a calculated one from the Alexandria database"}, "ground_state": {"method": "r²SCAN+rVV10", "program": "dft", "energy_above_hull_meV_per_atom": 24, "magnetic_order": "none"}, "notes_on_the_results": {"notes": ["HSE06 puts the valence top near k = (0.16, 0, 0), so the holes' masses may differ from these.", "The gap of these bands, 1.33 eV, is well under HSE06's with spin–orbit coupling, 2.22, so a light band's mass is probably too light.", "The remaining notes are on the crystal's structure and ground state.", "The crystal's relaxation moved far from the starting structure."], "on_the_method": {"known_error": "We have no test on bands as narrow as its holes', whose masses depend strongly on the functional, and whose real carriers often hop as small polarons."}}, "run_times": {"this_property": ["r²SCAN+rVV10 single point with band energies, 6 runs (14 atoms, 3×3×3 k-mesh): from 7 s (bands at 234 k-points) to 15 s (bands at 258 k-points) on 16 vCPUs, summing to 64 s.", "r²SCAN+rVV10 single point with band energies (14 atoms, 3×3×3 k-mesh, bands at 1 k-point): 13 s on 4 vCPUs (Intel Xeon).", "BoltzTraP2, band interpolation and Boltzmann transport (14 atoms, 4 bands, 590 irreducible k-points): 19 s on 4 vCPUs (AMD EPYC).", "Together these used 19 vCPU-minutes."]}}